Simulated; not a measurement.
{"formula": "SrMgP2O7", "space_group": "P2_1/c", "property": "electric field gradients and quadrupole couplings", "method": {"name": "r²SCAN", "program": "dft", "known_error": "In our tests on 74 crystals, 83 quadrupole couplings of various elements lay typically 10% from the measured ones, and within 25% four times in five, though small ones can be far off."}, "notes": ["The gradients are for atoms at rest. Vzz is the tensor's principal value of largest size. A coupling is the size of eQVzz/h, for the isotope's tabulated quadrupole moment Q (Stone, IAEA, INDC(NDS)-0833, 2021). A site's number counts its element's sites in the structure's order.", "The remaining notes are on the crystal's structure and ground state.", "The gap in r²SCAN is typically 20 to 30% too narrow, by our tests."], "structure": {"cell": {"a": 5.312, "b": 8.291, "c": 13.748, "beta": 112.15}, "sites": [["Sr", "4e", 0.0077, 0.1609, 0.2213], ["Mg", "4e", 0.2854, 0.6493, 0.6089], ["P", "4e", 0.3355, 0.2, 0.02], ["P", "4e", 0.4218, 0.0352, 0.6672], ["O", "4e", 0.1081, 0.1892, 0.9123], ["O", "4e", 0.203, 0.0635, 0.7109], ["O", "4e", 0.2748, 0.0966, 0.1007], ["O", "4e", 0.312, 0.6165, 0.7642], ["O", "4e", 0.3239, 0.1143, 0.5526], ["O", "4e", 0.3797, 0.668, 0.4773], ["O", "4e", 0.4734, 0.6409, 0.1534]], "relaxed_in": "r²SCAN", "starting_structure": "a measured one from the Crystallography Open Database"}, "values": {"sites": {"Sr": {"Vzz_1e21_V_per_m2": 4.33, "asymmetry": 0.75, "isotope": "87Sr", "quadrupole_coupling_size_MHz": 31.9, "highest_NQR_line_MHz": 5.07}, "Mg": {"Vzz_1e21_V_per_m2": 2.13, "asymmetry": 0.37, "Vzz_axis": "at 79° to its shortest bond (to O)", "isotope": "25Mg", "quadrupole_coupling_size_MHz": 10.2, "highest_NQR_line_MHz": 2.99}, "P1": {"Vzz_1e21_V_per_m2": 5.31, "asymmetry": 0.29}, "P2": {"Vzz_1e21_V_per_m2": 4.86, "asymmetry": 0.24}, "O1": {"Vzz_1e21_V_per_m2": 8.4, "asymmetry": 0.18, "isotope": "17O", "quadrupole_coupling_size_MHz": 5.2, "highest_NQR_line_MHz": 1.55}, "O2": {"Vzz_1e21_V_per_m2": 7.63, "asymmetry": 0.07, "isotope": "17O", "quadrupole_coupling_size_MHz": 4.72, "highest_NQR_line_MHz": 1.42}, "O3": {"Vzz_1e21_V_per_m2": 8.53, "asymmetry": 0.21, "isotope": "17O", "quadrupole_coupling_size_MHz": 5.28, "highest_NQR_line_MHz": 1.57}, "O4": {"Vzz_1e21_V_per_m2": 7.98, "asymmetry": 0.21, "isotope": "17O", "quadrupole_coupling_size_MHz": 4.94, "highest_NQR_line_MHz": 1.47}, "O5": {"Vzz_1e21_V_per_m2": 13.0, "asymmetry": 0.49, "isotope": "17O", "quadrupole_coupling_size_MHz": 8.03, "highest_NQR_line_MHz": 2.31}, "O6": {"Vzz_1e21_V_per_m2": 9.09, "asymmetry": 0.4, "isotope": "17O", "quadrupole_coupling_size_MHz": 5.63, "highest_NQR_line_MHz": 1.64}, "O7": {"Vzz_1e21_V_per_m2": 8.61, "asymmetry": 0.27, "isotope": "17O", "quadrupole_coupling_size_MHz": 5.33, "highest_NQR_line_MHz": 1.58}}}, "ground_state": {"method": "r²SCAN", "program": "dft", "energy_above_hull_meV_per_atom": 0, "magnetic_order": "none"}, "run_times": {"this_property": ["r²SCAN single point with electric field gradients (44 atoms, 72 k-points): 11 s on 16 vCPUs (AMD EPYC)."]}}